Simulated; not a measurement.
{"formula": "La8RuSn2", "space_group": "C2/m", "property": "relaxed structure and formation energy", "method": {"name": "r²SCAN", "program": "dft", "known_error": "On alloys and other crystals with few anions or none in our tests, it missed measured formation enthalpies by 0.05 eV per atom and volumes by 1.5% on average. Its competing phases and elements may have used any of our builds. Put on one zero, their energies agreed within 0.13 meV per atom in nine of ten, but about one magnetic run in fifty ended in another state."}, "notes": ["DFT took every step of the relaxation. No distortion of lower symmetry was looked for, except any that an order of spins or orbitals brings, so the crystal may be unstable against one.", "The values with spin–orbit coupling rest on a further run, with no atom moved. All the others leave it out.", "The hull is built from a list of measured and predicted phases of these elements, in the same method. Most of those were relaxed by a learned potential and then loosely by DFT, which in a few left the potential's cell as it was.", "In our tests the cohesive energies of 22 transition metals missed by 0.4 eV per atom on average, and a compound carries its elements' errors in proportion.", "The states at the Fermi level are averaged over about 0.1 eV.", "A label such as La1 counts that element's sites, in the structure's order.", "The formation energy is relative to double hcp La, hcp Ru and grey Sn.", "Our list of phases has no other structure of this formula, so none was compared.", "r²SCAN puts grey tin, the reference for Sn, about 0.1 eV per atom too far below white tin, the metal (against the real difference in Mehl et al., arXiv:2010.07168). So a metal's formation energy can be about 0.1 eV too high for each Sn atom, as our fit to measured intermetallics also finds, with a wide scatter. That changes its energy above the hull only where elemental Sn is a competing phase."], "structure": {"cell": {"a": 18.651, "b": 5.704, "c": 6.984, "beta": 111.4}, "sites": [["La", "4i", 0.093, 0, 0.3948], ["La", "4i", 0.1415, 0, 0.9116], ["La", "4i", 0.2874, 0, 0.7598], ["La", "4i", 0.5002, 0, 0.7766], ["Ru", "2a", 0, 0, 0], ["Sn", "4i", 0.3239, 0, 0.3131]], "relaxed_in": "r²SCAN", "before_relaxation": {"source": "a calculated one from the Alexandria database", "space_group": "C2/m", "cell": {"a": 18.451, "b": 5.695, "c": 7.046, "beta": 111.38}, "sites": [["La", "4i", 0.0971, 0, 0.4003], ["La", "4i", 0.1399, 0, 0.9102], ["La", "4i", 0.2908, 0, 0.757], ["La", "4i", 0.4995, 0, 0.7697], ["Ru", "2a", 0, 0, 0], ["Sn", "4i", 0.3225, 0, 0.3093]]}}, "values": {"formation_energy_eV_per_atom": -0.461, "energy_above_hull_meV_per_atom": 58, "cohesive_energy_eV_per_atom": 4.48, "band_gap_eV": 0.0, "states_at_fermi_level_per_eV_per_atom": 1.02, "unenhanced_sommerfeld_coefficient_mJ_per_K2_per_mol_of_atoms": 2.39, "density_g_per_cm3": 6.96, "volume_Å3_per_atom": 31.44, "magnetic_order": "none", "formation_energy_with_spin_orbit_eV_per_atom": -0.459, "band_gap_with_spin_orbit_eV": 0.0, "states_at_fermi_level_with_spin_orbit_per_eV_per_atom": 1.01, "dimensions_of_bonding": 3, "is_polar": false, "nearest_neighbours_Å": {"La–Ru": 2.67, "La–La": 3.12, "La–Sn": 3.43}, "neighbours": {"La1": "1 Ru at 2.67 Å, 8 La at 3.33 to 4.11 Å and 2 Sn at 3.52 Å", "La2": "1 Ru at 2.92 Å, 7 La at 3.26 to 3.80 Å and 3 Sn (2 at 3.43 and 1 at 3.53 Å)", "La3": "8 La at 3.26 to 4.10 Å and 4 Sn (1 at 3.43, 2 at 3.45 and 1 at 3.67 Å)", "La4": "8 La (3 at 3.12 to 3.33 and 5 at 3.76 to 4.10 Å), 2 Ru at 3.25 Å and 2 Sn at 3.56 and 3.68 Å", "Ru": "8 La (2 at 2.67, 2 at 2.92 and 4 at 3.25 Å)", "Sn": "11 La at 3.43 to 3.68 Å"}, "lowest_mixture_of_other_formulas": [{"formula": "La5RuSn2", "space_group": "Pbam", "share_of_atoms": 0.727, "formation_energy_eV_per_atom": -0.713, "structure_is_from": "Alexandria"}, {"formula": "La", "share_of_atoms": 0.273}], "energy_above_that_mixture_meV_per_atom": 58}, "notes_on_the_results": {"notes": ["No lower state came from starting with parallel or opposed spins."]}, "run_times": {"relaxation_and_ground_state": ["The learned potential PET-MAD, first guess at the structure, which DFT may not use (11 atoms): 10 s on 4 vCPUs (AMD EPYC).", "r²SCAN single point, 7 runs (11 atoms): from 25 s (100 k-points, light settings) to 50 s (24 k-points, spin-polarised) on 4 vCPUs (Intel Xeon), summing to 4.0 min.", "r²SCAN single point, 35 runs: from 8 s (11 atoms, 100 k-points, spin-polarised, light settings) to 82 s (22 atoms, 60 k-points, spin-polarised, light settings) on 16 vCPUs, summing to 16 min.", "r²SCAN relaxation, 5 runs (11 atoms): from 28 s (120 k-points, 7 steps) to 3.7 min (120 k-points, spin-polarised, 14 steps) on 16 vCPUs (Intel Xeon), summing to 8.8 min.", "r²SCAN single point with band energies (11 atoms, 144 k-points, bands at 164 k-points): 32 s on 16 vCPUs (Intel Xeon).", "r²SCAN single point with density of states (11 atoms, 60 k-points, 480-point k-mesh for the density of states): 18 s on 16 vCPUs (Intel Xeon).", "r²SCAN+SOC single point with density of states (11 atoms, 60 k-points, 480-point k-mesh for the density of states): 84 s on 16 vCPUs (Intel Xeon).", "Together these used 7.6 vCPU-hours."]}}